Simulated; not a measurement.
{"formula": "NdScO3", "space_group": "Pnma", "property": "relaxed structure and ground state", "method": {"name": "AM05", "program": "VASP 6.6.1", "in_general": "The crystal is relaxed with density functional theory in VASP, a plane-wave PAW code, using AM05, a GGA functional, with spin. DFT starts from a learned potential's guess (PET-MAD or PET-OMat) where that lies near the starting structure, and from the starting structure too where the guess goes far. A few collinear magnetic orders are tried wherever a moment survives, and the relaxation keeps the starting symmetry unless such an order lowers it. All this is at 0 K, for perfectly ordered crystals, without zero-point energy, spin–orbit coupling, a Hubbard U or long-range dispersion forces. VASP gives the energies, forces and stresses, and our own optimiser moves the atoms and the cell, with the stress corrected for the finite cutoff.", "caveats": ["Holding 4f in the core can leave false steps in formation energy against La and Lu, which keep it in the valence. We haven't measured them in AM05. A frozen 4f shell overstates the lanthanides' contraction. In our r²SCAN tests against measured cells, insulators' volumes were typically 2% too large with Pr or Nd and 1 to 2% too small with Dy to Tm, against 0.5% too large with Y, La or Lu.", "Our PAW files hold the 4f electrons of Nd in the core, as those of a trivalent ion, so its 4f moments and levels are left out unless a method treats that shell by name."]}, "notes": ["Nd is calculated as trivalent, with its 4f electrons held in the core, so their moment and levels are left out.", "Holding 4f in the core can leave false steps in formation energy against La and Lu, which keep it in the valence. We haven't measured them in AM05. A frozen 4f shell overstates the lanthanides' contraction. In our r²SCAN tests against measured cells, insulators' volumes were typically 2% too large with Pr or Nd and 1 to 2% too small with Dy to Tm, against 0.5% too large with Y, La or Lu."], "structure": {"cell": {"a": 5.771, "b": 7.986, "c": 5.548}, "sites": [["Nd", "4c", 0.0568, 0.25, 0.4834], ["Sc", "4a", 0, 0, 0], ["O", "4c", 0.4588, 0.25, 0.6103], ["O", "8d", 0.2004, 0.5586, 0.6996]], "relaxed_in": "AM05", "starting_structure": "a measured one from the Crystallography Open Database", "before_relaxation": {"space_group": "Pnma", "cell": {"a": 5.777, "b": 8.007, "c": 5.581}, "sites": [["Nd", "4c", 0.0526, 0.25, 0.4872], ["Sc", "4a", 0, 0, 0], ["O", "4c", 0.4573, 0.25, 0.6056], ["O", "8d", 0.1961, 0.5573, 0.6983]]}}, "values": {"volume_Å3_per_atom": 12.79, "density_g_per_cm3": 6.16, "band_gap_eV": 4.37, "least_direct_gap_eV": 4.37, "magnetic_order_without_4f_moments": "none"}, "measured": ["Measured at an unlisted temperature: a = 5.777 Å, b = 8.007 Å and c = 5.581 Å (Liferovich and Mitchell, Journal of Solid State Chemistry 177, 2188, 2004; COD 1532827). The relaxed volume is 0.9% smaller. In the measured cell, the relaxed fractional coordinates put every atom within 0.04 Å of its measured place."], "notes_on_the_results": {"notes": ["Relaxed NdScO₃: space group Pnma, 20 atoms in the primitive cell, 12.79 Å³ per atom, 6.16 g/cm³", "Neighbours: Nd has 8 O at 2.32 to 2.86 Å [1 more O at 3.34 Å]. Sc has 6 O (2 at 2.08, 2 at 2.10 and 2 at 2.11 Å) [ScO₆ octahedron]. O1 has 2 Sc at 2.10 Å (144° apart) and 2 Nd at 2.32 and 2.42 Å. O2 has 2 Sc at 2.08 and 2.11 Å (146° apart) and 3 Nd (1 at 2.36, 1 at 2.60 and 1 at 2.86 Å). The shortest Nd–Sc distance is 3.25 Å, Nd–Nd 3.88 Å and Sc–Sc 3.99 Å.", "Elemental O couldn't be calculated in AM05, so there is no formation energy.", "Magnetism: no moments survive from a start with parallel spins. Nd's 4f moment is left out, since its 4f electrons are held in the core.", "Band gap (AM05): 4.37 eV, direct, at Γ."]}, "run_times": {"this_calculation": ["The learned potential PET-OMat, first guess at the structure, which DFT may not use (20 atoms): 8 s on 4 vCPUs (AMD EPYC).", "VASP, AM05 single point, 2 runs (20 atoms): 62 s (24 k-points, spin-polarised, light settings) and 63 s (90 k-points) on 32 vCPUs (Intel Xeon).", "The learned potential PET-OMat, finite-difference Hessian to precondition DFT's relaxation (20 atoms): 12 s on 4 vCPUs (AMD EPYC).", "VASP, AM05 relaxation (20 atoms, 24 k-points, 3 steps): 93 s on 32 vCPUs (Intel Xeon).", "VASP, AM05 single point with band energies (20 atoms, 36 k-points, bands at 76 k-points): 3.3 min on 32 vCPUs (AMD EPYC).", "Together these used 3.7 vCPU-hours."]}}